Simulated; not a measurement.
{"material": "amorphous Al₅₇Y₂₃Si₂₀ oxynitride with 10% N", "family": "silicate glasses and oxynitrides", "design": {"base": "Al", "second": "Y", "second_percent": 23, "third": "Si", "third_percent": 20, "fourth": null, "fourth_percent": 0, "nitrogen": 10}, "nominal_atomic_percent": {"Al": 22.58, "N": 6.04, "O": 54.34, "Si": 7.92, "Y": 9.11}, "method": "One cell of this glass, which learned potentials quenched from the melt and DFT then relaxed. One cell's values scatter about the glass's. Springs kept the hot anions from pairing. So fast a quench leaves more disorder than a real glass has, and the composition may really crystallise or unmix. VASP then calculated the cells in r²SCAN+rVV10 at one k-point, without spin. A cell counts as relaxed if no force is over 0.15 eV/Å. A learned potential proposes how the ions follow a strain or a field, and directions in which it slides are pinned. That can leave one cell's modulus a fifth too high. The moduli are Voigt's averages, an upper bound. Neighbours are counted within 1.32 times the cation's usual distance to its three nearest anions, and their means are over the cations. The mean bond length averages each kind of bond's median. The formation energy is from the elements' crystals and molecules, whose runs had their own cutoff and k-meshes, with no correction. The electrons' responses are plain r²SCAN's. The spectrum is of independent electrons on a finer mesh, with the empty bands raised by HSE06's shift. Tauc's line is fitted where α is 30,000 to 200,000 per cm, and no gap is given where it ends well below the cells' lowest transitions. The index is at 633 nm, from ε∞ in a finite field, with that spectrum's dispersion.", "check_against_measurements": {"summary": "Against measurements on dense films and bulk glasses of oxides and oxynitrides, this method's mean error, and its root-mean-square error in a change, were: density 1% low and 5% (45 cases); Young's modulus 18% low and 21% (29 cases); index 1% high and 3% (34 cases); dielectric constant κ 3% low and 37% (76 cases); Tauc gap 13% low and 23% (31 cases, and 1 with no value). Over amorphous materials of all sorts, they were 1% high and 2% for 50 bond lengths, and 1% high and 13% for 53 coordination numbers. No formation energy or thermal conductivity was compared.", "properties": {"density": {"bar": "met", "least_change_taken_as_resolved": "12%"}, "Young's modulus": {"bar": "missed, with an error in a change of 21% (23% among films), against a bar of 11% and 64% for predicting no change", "least_change_taken_as_resolved": "26%"}, "refractive index": {"bar": "missed, with an error in a change of 4.1% among films, against a bar of 3.5% and 19% for predicting no change", "least_change_taken_as_resolved": "7%"}, "dielectric constant κ": {"bar": "missed, with an error in a change of 37% (45% among films), against a bar of 15% and 90% for predicting no change", "least_change_taken_as_resolved": "45%"}, "Tauc gap": {"bar": "missed, with an error in a change of 23%, against a bar of 9% and 39% for predicting no change", "least_change_taken_as_resolved": "26%"}, "mean bond length": {"bar": "missed, with an error in a change of 2.7% among films, against a bar of 2% and 22% for predicting no change", "least_change_taken_as_resolved": "4%"}, "mean coordination number": {"bar": "missed, with an error in a change of 13% (15% among films), against a bar of 10% and 69% for predicting no change", "least_change_taken_as_resolved": "17%"}}}, "atoms_in_the_cell": {"Al": 22, "N": 6, "O": 55, "Si": 8, "Y": 10}, "density_g_per_cm3": 3.775, "youngs_modulus_gpa": 160.549, "mean_coordination": 5.1, "mean_bond_length_angstrom": 1.978, "formation_energy_ev_per_atom": -3.141, "static_dielectric_constant": 10.348, "refractive_index": 1.803, "tauc_gap_ev": 5.184, "bulk_modulus_gpa": 130.058, "shear_modulus_gpa": 62.024, "electronic_dielectric_constant": 3.184, "hse06_gap_between_levels_at_gamma_ev": 4.543, "failures": [], "structure_from_the_learned_potential": {"cubic_cell_side_angstrom": 10.566, "positions_angstrom": {"Al": [[3.438, 7.856, 4.773], [7.372, 1.333, 4.297], [0.963, 5.613, 4.831], [10.51, 9.229, 3.774], [2.202, 8.294, 1.856], [1.048, 3.734, 6.856], [7.652, 3.807, 9.162], [2.883, 3.917, 4.136], [0.856, 0.623, 2.145], [1.697, 5.261, 1.472], [1.287, 1.023, 7.573], [3.712, 7.987, 9.66], [5.467, 5.495, 9.201], [8.416, 4.614, 6.479], [6.255, 6.58, 6.123], [9.036, 5.099, 0.195], [5.728, 3.853, 4.975], [8.927, 7.947, 6.645], [6.474, 8.999, 4.769], [2.807, 0.144, 0.007], [10.18, 5.935, 8.374], [7.351, 2.871, 1.736]], "N": [[1.831, 7.204, 5.407], [10.054, 8.681, 5.39], [1.473, 9.662, 7.13], [6.634, 0.097, 5.432], [7.001, 5.09, 5.346], [3.203, 9.03, 0.524]], "O": [[3.78, 4.882, 8.708], [5.688, 3.733, 1.709], [10.549, 0.537, 3.78], [8.202, 4.129, 2.793], [3.544, 5.279, 1.446], [6.998, 8.776, 3.07], [8.076, 1.443, 2.716], [4.005, 9.003, 8.255], [10.175, 4.515, 6.13], [6.341, 0.99, 8.662], [5.878, 3.745, 9.207], [10.453, 4.416, 1.436], [2.358, 6.934, 9.487], [0.949, 7.057, 1.465], [8.28, 3.314, 0.259], [6.544, 1.395, 0.823], [0.766, 1.94, 5.995], [5.894, 6.343, 2.348], [10.169, 0.769, 0.926], [1.767, 4.977, 3.25], [6.03, 2.417, 3.99], [1.691, 2.704, 8.179], [3.616, 9.467, 5.579], [8.705, 6.408, 1.443], [10.032, 0.977, 8.257], [4.794, 3.006, 6.199], [5.193, 7.588, 5.068], [5.169, 7.079, 10.166], [0.057, 7.613, 7.631], [5.925, 6.562, 7.809], [1.6, 0.435, 9.379], [10.042, 6.561, 10.066], [9.582, 8.502, 2.461], [7.912, 3.23, 7.496], [2.111, 4.364, 5.615], [9.962, 5.663, 3.844], [3.393, 7.775, 3.024], [6.401, 9.602, 0.017], [8.398, 9.116, 7.926], [7.433, 5.563, 9.8], [9.628, 4.306, 9.142], [4.5, 4.68, 3.868], [3.162, 2.263, 3.755], [7.519, 7.771, 5.572], [1.731, 4.468, 10.397], [4.778, 10.508, 2.945], [10.536, 3.02, 3.663], [4.333, 1.002, 10.234], [1.22, 5.232, 7.959], [3.338, 0.842, 7.179], [2.247, 1.281, 1.295], [8.781, 1.813, 5.308], [8.657, 6.238, 7.386], [9.18, 8.728, 0.083], [1.347, 9.553, 2.693]], "Si": [[9.801, 4.289, 2.952], [9.871, 7.493, 1.03], [10.297, 1.844, 4.752], [3.166, 9.77, 7.13], [5.933, 0.566, 10.137], [0.87, 8.283, 6.299], [2.312, 5.373, 9.16], [4.911, 5.074, 2.258]], "Y": [[4.399, 1.789, 2.006], [10.492, 9.497, 9.008], [5.13, 8.491, 1.855], [7.819, 6.517, 3.468], [7.99, 0.862, 7.254], [0.241, 2.535, 10.042], [4.461, 0.979, 5.076], [8.212, 10.217, 1.541], [7.26, 7.722, 9.333], [4.26, 2.684, 8.23]]}}, "structure_relaxed_by_dft": {"cubic_cell_side_angstrom": 10.552, "positions_angstrom": {"Al": [[3.431, 7.837, 4.763], [7.357, 1.329, 4.293], [0.962, 5.606, 4.826], [10.493, 9.216, 3.769], [2.204, 8.282, 1.854], [1.047, 3.731, 6.847], [7.638, 3.79, 9.157], [2.877, 3.912, 4.129], [0.854, 0.633, 2.149], [1.698, 5.258, 1.468], [1.298, 1.022, 7.561], [3.709, 7.979, 9.647], [5.458, 5.482, 9.201], [8.403, 4.607, 6.472], [6.241, 6.564, 6.116], [9.025, 5.086, 0.196], [5.725, 3.847, 4.957], [8.91, 7.936, 6.646], [6.454, 8.988, 4.777], [2.794, 0.158, 0.009], [10.167, 5.929, 8.368], [7.343, 2.863, 1.738]], "N": [[1.828, 7.195, 5.4], [10.034, 8.672, 5.389], [1.474, 9.648, 7.116], [6.621, 0.102, 5.432], [7.0, 5.082, 5.331], [3.19, 9.025, 0.517]], "O": [[3.78, 4.871, 8.688], [5.689, 3.735, 1.694], [10.531, 0.531, 3.784], [8.191, 4.121, 2.787], [3.541, 5.291, 1.439], [6.993, 8.78, 3.076], [8.076, 1.444, 2.721], [4.008, 8.979, 8.233], [10.16, 4.506, 6.117], [6.337, 0.998, 8.65], [5.865, 3.729, 9.215], [10.446, 4.42, 1.432], [2.357, 6.921, 9.481], [0.95, 7.049, 1.461], [8.277, 3.298, 0.261], [6.544, 1.385, 0.828], [0.768, 1.934, 5.986], [5.898, 6.341, 2.351], [10.153, 0.763, 0.923], [1.766, 4.975, 3.244], [6.02, 2.414, 3.965], [1.695, 2.705, 8.166], [3.608, 9.452, 5.554], [8.686, 6.394, 1.438], [10.018, 0.983, 8.238], [4.785, 3.004, 6.178], [5.179, 7.565, 5.06], [5.16, 7.067, 10.161], [0.052, 7.603, 7.626], [5.918, 6.541, 7.803], [1.595, 0.439, 9.364], [10.025, 6.553, 10.056], [9.56, 8.464, 2.474], [7.893, 3.229, 7.489], [2.111, 4.359, 5.608], [9.951, 5.663, 3.84], [3.39, 7.762, 3.017], [6.39, 9.581, 0.011], [8.383, 9.11, 7.923], [7.418, 5.546, 9.79], [9.617, 4.3, 9.128], [4.493, 4.67, 3.856], [3.14, 2.259, 3.738], [7.5, 7.765, 5.582], [1.739, 4.446, 10.387], [4.772, 10.499, 2.929], [10.529, 3.015, 3.65], [4.325, 1.003, 10.224], [1.217, 5.226, 7.949], [3.334, 0.838, 7.171], [2.233, 1.302, 1.286], [8.763, 1.823, 5.301], [8.642, 6.23, 7.381], [9.182, 8.725, 0.091], [1.339, 9.541, 2.679]], "Si": [[9.79, 4.288, 2.946], [9.859, 7.48, 1.031], [10.279, 1.846, 4.745], [3.165, 9.749, 7.11], [5.924, 0.565, 10.124], [0.867, 8.269, 6.29], [2.314, 5.359, 9.148], [4.911, 5.074, 2.25]], "Y": [[4.395, 1.801, 1.995], [10.48, 9.491, 8.997], [5.134, 8.472, 1.854], [7.822, 6.54, 3.465], [7.981, 0.855, 7.246], [0.243, 2.517, 10.038], [4.44, 0.976, 5.05], [8.188, 10.204, 1.548], [7.255, 7.705, 9.316], [4.26, 2.675, 8.214]]}}, "run_times": ["melt and quench on the learned potential PET-MAD-S 1.6 (with VASP's single points, to correct its pressure), 6 runs (101 atoms): 5,974 to 10,337 s each on 4 vCPUs (AMD EPYC).", "r²SCAN+rVV10 relaxation in VASP, 6 runs (101 atoms): 257 to 707 s each on 16 vCPUs (AMD EPYC, Intel Xeon).", "r²SCAN response to a field in VASP, 4 runs (101 atoms): 917 to 1,513 s each on 16 vCPUs (AMD EPYC, Intel Xeon).", "r²SCAN+rVV10 force constants in VASP, 4 runs (101 atoms): 419 to 856 s each on 16 vCPUs (AMD EPYC, Intel Xeon).", "r²SCAN+rVV10 elastic constants in VASP, 6 runs (101 atoms): 829 to 1,593 s each on 16 vCPUs (AMD EPYC, Intel Xeon).", "HSE06 levels in VASP, 4 runs (101 atoms): 147 to 247 s each on 16 vCPUs (AMD EPYC, Intel Xeon).", "r²SCAN optical spectrum in VASP, 4 runs (101 atoms): 618 to 956 s each on 16 vCPUs (AMD EPYC)."]}